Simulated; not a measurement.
{"fragment": "SiFI2", "formula": "SiFI2", "face": "C49-TiSi₂(021)", "about": "Part of a network of reactions for the thermal atomic layer deposition of TiSi2 on itself. The slab was cut from the crystal at rev-vdW-DF2's lattice (a = 3.537, b = 13.585, c = 3.572 Å), and is 8.6 Å thick, with its lowest 56% of atoms held and Si outermost. In rev-vdW-DF2 it had the lowest surface energy, by only 0.1%, of 34 endings of 9 low-index faces that aren't polar, each in its smallest cell, at chemical potentials midway between those of the film's equilibria with its two neighbouring solids. In rev-vdW-DF2's tests of this slab with Cl, CO and an adatom, a finer k-mesh than the energies' moved an energy of adsorption by up to 0.010 eV (0.7%), a wider cell (where the site was the same) by 0.01 eV (0.8%), and more held layers by 0.04 eV (3.3%), where the percentages are of those energies' mean size. By rev-vdW-DF2's static energies this ending would take up more Si even at the film's Si-poor limit, so a lone fragment here binds to a face that would probably be partly covered. The solid TiSi2 of a cycle's reactions is the usual form, against which this one's static energy is -0.015 eV an atom in rev-vdW-DF2. The film is taken to be this form of the crystal, though it may grow in another, or be amorphous.", "method": "Plane-wave PAW DFT. rev-vdW-DF2 made the structures and vibrations, from starts that learned potentials proposed, and r²SCAN+rVV10, optB88-vdW and RPBE are single points on those structures. optB88-vdW is close kin to rev-vdW-DF2, so their agreement shows little, and RPBE has no dispersion, so it binds large fragments too weakly. A star marks what is adsorbed. Each fragment is alone in its cell on a clean face, where a film that grows is crowded and rough. Energies are electronic, with no zero-point energy unless they say so. The slab is Ti30Si60, with its lowest 50 atoms held, in a cell of 1.36 nm² by 25 Å, with a dipole correction. Its k-mesh is 2×2 shifted for structures and 3×3 for energies, which are extrapolated from a Gaussian smearing of 0.2 eV. Each energy had a search for lower electronic states. rev-vdW-DF2's also tested for a magnet, and the other methods have spin only where it found one. Free molecules and solids were relaxed in rev-vdW-DF2 too, in cells and meshes of their own, and each method has one cutoff for them and the slab. Atoms count as bonded within 1.22 times the sum of their covalent radii plus 0.1 Å, and hollows of different stacking aren't told apart. Wavenumbers are with the slab held still, so by the reduced mass the stretch of a bond to one of its atoms is too low, by up to about half where that atom is much the lighter.", "search": "The learned potential PET-MAD relaxed 112 starts, which were made by docking it at random sites. It then tried 64 changes to the lowest. Another learned potential relaxed 144 more starts. DFT relaxed 6 of the proposed structures.", "known_errors": ["Against 9 binding energies of H, O and small molecules on Ru, Rh and Ir, derived from measurements, the mean absolute error was 0.33 eV (29% of the mean size) in rev-vdW-DF2, 0.49 (43%) in r²SCAN+rVV10, 0.33 (29%) in optB88-vdW and 0.29 (25%) in RPBE. In rev-vdW-DF2, all of them were too strong. RPBE's error is mostly that of NH₃ and two alkanes, which it binds too weakly or not at all. In rev-vdW-DF2, 7 differences between them of over 0.2 eV (0.61 on average) were 25% off, and 100% had the right sign. So rev-vdW-DF2 missed our pass mark (0.2 eV and 25%, with differences under 50% off and 85% right in sign). Trends between faces are barely tested. No measured case had a halogen, a precursor or a large ligand, or was on Mo or a compound.", "A random 75 early fragments were searched again, about three times as hard and from another seed. In rev-vdW-DF2 that found a state over 0.1 eV lower (3% of a mean formation energy) in 6 of them, by at most 0.8 eV. The larger ones among them had had about 50 to 65 starts on PET-MAD, where later ones have 112."], "first_starts_that_became_something_else_on_PET-MAD": {"SiFI* + I*": 43, "SiF* + 2 I*": 8, "SiI* + F* + I*": 2}, "formation_energy_eV": {"reaction": "HF(g) + SiH4(g) + 2 HI(g) → SiFI2* + 3.5 H2(g)", "rev-vdW-DF2": -3.5, "r²SCAN+rVV10": -3.69, "optB88-vdW": -3.65, "RPBE": -2.4, "range": "1.29 eV, 39% of their mean size (0.19 eV without RPBE)", "signs": "agree"}, "in_rev-vdW-DF2": {"bonded": "Si to 1 Si", "bonds_to_the_slab_Å": {"Si2–Si(s)": [2.35]}, "own_bonds_Å": {"F1–Si2": 1.62, "Si2–I3": 2.47, "Si2–I4": 2.47}, "bader_charge_e": -0.26, "bader_charges_e": {"F1": -0.88, "Si2": 1.53, "I3": -0.45, "I4": -0.45}, "work_function_eV": {"clean": 4.95, "with_it": 4.95}, "largest_move_of_a_slab_atom_Å": 0.21, "wavenumbers_cm-1": "7 15 24 48 52 92 133 171 210 374 383 793", "poses_and_their_eV_above_it_on_the_structures_mesh": [["Si to 1 Si", 0.0], ["Si to 1 Si", 0.02], ["Si to 1 Si; I to 1 Si and 1 Ti", 0.03], ["Si to 2 Si and 1 Ti; I to 1 Si (×2)", 0.03]], "structure_Å": "F1 0.00 0.00 2.10; Si2 -1.04 -1.22 1.87; I3 -3.11 -0.59 3.06; I4 -0.09 -3.16 3.07; Si(s) -1.41 -1.65 -0.41"}, "doubts": ["Some of these results are doubtful; see the notes after them."], "notes_on_the_results": {"doubts": ["In DFT 2 of its 6 starts didn't stay whole, and the lowest of those became SiFI* + I*, so this minimum may be a high and short-lived one, whose energy is no guide to how strongly the face binds it."]}, "run_times": ["a search for a fragment's poses with the learned potential PET-MAD (94 atoms): 488 s on 16 vCPUs (Intel Xeon).", "relaxations with a learned potential, and not DFT (94 atoms): 22 s on one shared H100.", "rev-vdW-DF2 relaxation of a slab, 7 runs (90 to 94 atoms): 52 to 279 s each on 16 vCPUs (AMD EPYC, Intel Xeon).", "rev-vdW-DF2 single point on a slab, with a search for lower electronic states, 4 runs (90 to 94 atoms): 31 to 599 s each on 16 vCPUs (AMD EPYC, Intel Xeon).", "r²SCAN+rVV10 single point on a slab, with a search for lower electronic states, 2 runs (90 to 94 atoms): 119 to 346 s each on 16 vCPUs (AMD EPYC, Intel Xeon).", "optB88-vdW single point on a slab, with a search for lower electronic states, 2 runs (90 to 94 atoms): 33 to 67 s each on 16 vCPUs (AMD EPYC, Intel Xeon).", "RPBE single point on a slab, with a search for lower electronic states, 2 runs (90 to 94 atoms): 44 to 66 s each on 16 vCPUs (AMD EPYC).", "rev-vdW-DF2 force constants of an adsorbate by finite differences in the DFT code (94 atoms): 987 s on 16 vCPUs (Intel Xeon)."]}